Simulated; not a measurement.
{"formula": "NpPu2As2N2", "space_group": "C2/m", "property": "magnetic ground state among collinear orders", "method": {"name": "r²SCAN", "program": "dft", "known_error": "On compounds of Ce, Yb and the actinides in our tests, it told rightly whether a magnet has a net moment or is an antiferromagnet in 29 of 41, and gave moments to 30 of 43 that have no magnetic order."}, "notes": ["The moments are spins alone, and a site's is that within a sphere whose radius is about 0.4 of its atom's shortest bond.", "The values with spin–orbit coupling rest on a further run, with no atom moved and the spins started along c. All the others leave it out. A small change in an actinide's spin doesn't show that the coupling matters little.", "The polarisation is averaged over about 0.1 eV.", "A partly filled 5f shell has several states in r²SCAN, and a calculation can end in one that is up to 0.1 eV per atom above the lowest, with another gap and another ranking of the magnetic orders. In our tests, r²SCAN's volumes for metals with moments on uranium, plutonium or americium ran from 6% too small to 15% too large.", "The moments on neptunium and plutonium are the spins alone, without the orbital moment, which opposes the spin and is usually as large or larger. The real moments on neptunium and plutonium, and their order, may be quite different, and in many such metals they vanish. With five 5f electrons plutonium's real moment is about 1 μB at most, and with six it is zero, so a larger spin here doesn't mean a larger real moment.", "r²SCAN can give a metal moments that are too large, or that the real one lacks, and can choose the wrong order."], "caution": "Some of these results are doubtful; see the notes after them.", "values": {"magnetic_order": "ferromagnetic", "kind_of_order_is_decided_in_this_method": false, "net_moment_μB_per_formula_unit": 11.0, "magnetisation_T": 0.93, "site_moments_μB": {"Np": 1.69, "Pu": 4.18, "As": -0.19, "N": -0.18}, "spin_polarisation_at_fermi_level_percent": 100, "whole_band_gap_of_the_insulating_spin_eV": 1.14, "with_spin_orbit": {"sizes_of_spin_moments_μB": {"Np": 1.59, "Pu": 3.98, "As": 0.17, "N": 0.16}, "net_spin_moment_μB_per_formula_unit": 10.58}, "without_it_on_the_same_k_points": {"sizes_of_spin_moments_μB": {"Np": 1.69, "Pu": 4.18, "As": 0.19, "N": 0.18}, "net_spin_moment_μB_per_formula_unit": 11.0}, "list_of_orders": [{"order": "parallel spins", "energy_meV_per_magnetic_atom": 0}, {"order": "spins opposed in none of the Np–Pu pairs at 3.55 Å, none at 3.70 Å and 1/3 of the Pu–Pu pairs at 3.93 Å", "energy_meV_per_magnetic_atom": 5.0}, {"order": "spins opposed in all of the Np–Pu pairs at 3.55 Å, none at 3.70 Å and none of the Pu–Pu pairs at 3.93 Å", "energy_meV_per_magnetic_atom": 10.5}, {"order": "Np opposed to Pu (spins opposed in all of the Np–Pu pairs at 3.55 Å, all at 3.70 Å and none of the Pu–Pu pairs at 3.93 Å)", "energy_meV_per_magnetic_atom": 33}]}, "structure": {"cell": {"a": 11.746, "b": 3.921, "c": 6.983, "beta": 121.03}, "sites": [["Np", "2a", 0, 0, 0], ["Pu", "4i", 0.188, 0, 0.7319], ["As", "4i", 0.4359, 0, 0.6608], ["N", "4i", 0.1911, 0, 0.0828]], "relaxed_in": "r²SCAN", "starting_structure": "a calculated one from the Alexandria database"}, "ground_state": {"method": "r²SCAN", "program": "dft", "energy_above_hull_meV_per_atom": 0}, "notes_on_the_results": {"notes": ["By their coarse meshes of k-points, the list's energies can be several meV off.", "The magnetic order is undecided, since the lowest states are too close to rank with confidence. One of them has opposed spins and no net moment, and the values are for another.", "This is the lowest state found from 14 collinear starts. The list's distances and energies, per Np or Pu atom, are from rougher runs with fewer k-points, on the structure relaxed from parallel spins. With the two compared states relaxed and with the full k-points, the best other state lies within 0.1 meV per Np or Pu atom of it. The list leaves out further states, from +10.9 up.", "It is a half-metal, with its gap in the minority spin. DFT can miss strong correlation in the 5f bands of neptunium and plutonium, so the real states at the Fermi level may be quite different."]}}